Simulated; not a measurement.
{"formula": "Sr2BN2F", "space_group": "Pnma", "property": "point defect", "of": {"defect": "interstitial H"}, "method": {"name": "r²SCAN supercell at one k-point, searched from several starting structures in PBEsol, relaxed in VASP, given its energies by single points in our DFT code, corrected for its size, and set against HSE06's band edges", "program": "VASP 6.6.1 for the supercells' structures, with our DFT code for their energies, our DFT code for the band edges and the permittivity, and pydefect 0.10.1 for the correction", "known_error": "Hydrogen's levels were 0.07 eV from measured ones on average in eight semiconductors, though in wide gaps it came out deep where a shallow state is also seen; formation energies were 0.5 eV off for Schottky and Frenkel pairs, nearly all in halides, and a like calculation of neutral oxygen vacancies was 0.8 eV off. All those tests but the oxygen vacancies' had VASP's energies for the supercells, and not our DFT code's. The cells weren't relaxed again in our DFT code, which would usually change the energies only slightly."}, "notes": ["Charges from +1 to −1 were calculated, in a supercell of 72 atoms whose images lie 9.9 Å apart. There, at one mean-value k-point, away from Γ, VASP relaxed eleven defect structures with PBEsol, and then, with r²SCAN, the best at each charge that the defect held. A relaxation stops, often at its first step in the second functional, once it is predicted to gain under 4 meV more in the first or 8 meV in the second, and that gain is counted. One that runs out of steps may have up to 50 meV left. The size correction (after Kumagai and Oba) uses a static permittivity of 9.4 to 10.4 by axis.", "Only its likeliest places were calculated, so a lower one may have been missed. Only the nearest neighbours are listed, so longer bonds may be left out. HSE06 often makes so wide a gap too narrow, by a few tenths of an eV or, in the widest, by over 2 eV, so levels may lie further from one edge or both than is given, and one just inside the true gap may be missed. The edges' error also passes into the formation energies of charged states, and of those with a shallow or localised carrier.", "The remaining notes are on the crystal's structure and ground state.", "The gap in r²SCAN is typically 20 to 30% too narrow, by our tests."], "structure": {"cell": {"a": 9.865, "b": 3.908, "c": 10.197}, "sites": [["Sr", "4c", 0.0262, 0.25, 0.1616], ["Sr", "4c", 0.1767, 0.25, 0.5201], ["B", "4c", 0.2289, 0.25, 0.8276], ["N", "4c", 0.1472, 0.25, 0.9337], ["N", "4c", 0.3173, 0.25, 0.7293], ["F", "4c", 0.4538, 0.25, 0.1005]], "relaxed_in": "r²SCAN", "starting_structure": "a measured one from the Crystallography Open Database"}, "values": {"host_band_gap_eV": 3.74, "stable_charges": [1, -1], "transition_levels": [{"charges": "+1/-1", "above_valence_band_eV": 2.18, "below_conduction_band_eV": 1.56}], "formation_energy_with_fermi_level_at_valence_band_top_eV": {"+1": -0.61, "0": 2.23, "-1": 3.75}, "formation_energy_with_fermi_level_in_mid_gap_eV": 1.26, "growth_for_these_energies": {"favours_the_defect": "most", "chemical_potentials_from_elements_at_0_K_eV": {"H": -0.71}, "in_equilibrium_with": ["H₂ gas at 1000 K and 1 bar"]}}, "ground_state": {"method": "r²SCAN", "program": "our DFT code", "energy_above_hull_meV_per_atom": 0, "magnetic_order": "none"}, "notes_on_the_results": {"notes": ["Aligned by the mean electrostatic potential, HSE06's valence-band top lies 0.49 eV below r²SCAN's, and its conduction-band bottom 0.20 eV above r²SCAN's, whose gap is 3.05 eV with the supercell's settings. Unless it is said below, a deep level stays put while those edges move, so its depth changes by that edge's shift.", "The formation energies and levels are from single points in our DFT code with r²SCAN, at the same k-point, on the structures that VASP relaxed: the perfect cell's and the defect's at charges of +1, 0 and −1. The elements' energies are our DFT code's too, as the chemical potentials are. The structures, the spins and the orbitals that decide which states count are VASP's. So are r²SCAN's own gap and band edges above.", "The level (+1/−1) takes more than one electron at once (negative U), and there the charge 0 lies 0.66 eV higher.", "At a charge of +1, it has 1 N at 1.03 Å. At a charge of −1, it has 1 B at 1.34 Å.", "H₂ is taken as no richer than at 1000 K and 1 bar, and all else is at 0 K. Steam and hydrogen's other gaseous compounds are counted only as solids at 0 K, so in a crystal that hydrogen reduces easily the true formation energy is higher. With the Fermi level less than 0.61 eV above the valence-band top its energy is below zero, so it would form until it had pushed the Fermi level back."]}, "run_times": {"this_property": ["Our DFT code, r²SCAN single point, 5 runs: from 14 s (24 atoms, 24 k-points) to 1.9 min (73 atoms, 1 k-point, spin-polarised) on 4 vCPUs, summing to 4.6 min.", "Our DFT code, HSE06 single point (24 atoms, 12 k-points): 58 s on 16 vCPUs (AMD EPYC).", "Our DFT code, r²SCAN single point with band energies (24 atoms, 48 k-points, bands at 4 k-points): 24 s on 4 vCPUs (AMD EPYC).", "Our DFT code, r²SCAN DFPT Γ-point phonons, permittivity and Born charges with their ground state (24 atoms, 24 k-points, further k-points of its own for the field's response): 51 s on 16 vCPUs (AMD EPYC).", "pydefect, finite-size charge corrections, 12 runs: 2 to 3 s each on 4 vCPUs (AMD EPYC), summing to 27 s.", "Its runs, timed or not, include those on the perfect crystal, and any on an element, but not those behind its hull of competing phases."]}}